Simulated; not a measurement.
{"title": "HCl replacing H on (*Ge)₂(*GeH)GeH, on Ge(100)-(2×1), with one H on each dimer atom", "sort": "exchange of an end group", "process": "chemical etching, by neutral molecules or atoms in a vacuum, with no ions, light or solvent", "equation": "(*Ge)₂(*GeH)GeH + HCl(g) → (*Ge)₂(*GeH)GeCl + H₂(g)", "notation": "A star marks an atom that is bound to the rest of the solid, a dot a dangling bond, and (g) one molecule or atom in the gas.", "surface": "Ge(100)-(2×1), with one H on each dimer atom.", "molecules": ["HCl, hydrogen chloride"], "series": [{"series": "A molecule breaks one of a surface atom's bonds (the proton's relay: none; the surface: Ge(100)-(2×1), with one H on each dimer atom; the site: 1; the bond: to H; the atom's end groups: H; the atom's bonds to the solid: 3)", "what_changes": "the etchant", "here": "HCl"}, {"series": "A molecule breaks one of a surface atom's bonds (the etchant: HCl; the proton's relay: none; the atom's end groups: H; the atom's bonds to the solid: 3; the kind of bond: an end group's)", "what_changes": "the surface and its site", "here": "Ge(100)-(2×1), with one H on each dimer atom; site 1; (*Ge)₂(*GeH)GeH; bond to H"}], "method": {"slab": "The slab was cut from the bulk crystal, with 7 atomic layers and an H-capped back. The lowest 2 layers and their H are held. For this record DFT relaxed all but the 32 held atoms of the slab's 80 (Ge₅₆H₂₄), in a periodic cell of 11.31 by 11.31 Å at 90° (1.28 nm²) that is 30 Å high. The cell's sides and the held atoms' places were set beforehand, with our DFT code, another plane-wave PAW code.", "dft": "Plane-wave PAW DFT in VASP 6.6.1, with a cutoff of 500 eV, a 2×2 mesh of k-points shifted from Γ by 0.5 and 0.5 of a step, Gaussian smearing of 0.01 eV and a dipole correction. Each gas is one molecule in a box, at the same cutoff. The PAW datasets are VASP's Cl_h, Ge_GW, Ge_d and H_GW, whose projectors are applied in real space on slabs. Of an element's two, the one with the d shell as valence is for its atoms in the bonds that the search named, those that leave, those bound to N, O or F before the step, and a gas's. Structures were converged on r²SCAN+rVV10's own forces, to 0.03 eV/Å unless a doubt says otherwise, by our optimiser, in which a learned potential only chooses the next point. Each energy is then a single point from a fresh start, with its total moment held at a whole number. Where a closed shell on a slab had orbitals that polarise easily, or a narrow gap, a start with opposed moments was tried too, and a triplet if that won, if the gap was narrow or, in r²SCAN+rVV10, if one atom had filled and empty levels close together. A molecule with a small gap was tried at other total moments. Other methods began from r²SCAN+rVV10's moments, and on a slab kept an open shell's total. The lowest state is given, and that search can miss a lower one. The values in HSE06-D3(BJ), rev-vdW-DF2 and RPBE are such single points on r²SCAN+rVV10's structures, and not those methods' own minima or saddles. RPBE has no dispersion term, so can put a state that dispersion binds, as it does a large adsorbed molecule, far too high. Short launches in RPBE start each run, seed its spins, and print the charges of r²SCAN+rVV10's orbitals, which they then hold still. Their energies and forces, of which VASP can warn, aren't used. HSE06's exact exchange is on VASP's coarser grid (PRECFOCK = Fast), which by an estimate puts about 1% of such cases off by 0.02 to 0.05 eV, or over 10% of a small value.", "search": "Paths were searched with the potential PET-MAD (PET-MAD-S 1.6, learned from r²SCAN without spin), with D3(BJ) added. From 1 choice of reacting atoms it relaxed 112 poses with the bonds half made, tried to climb from 16 of them to saddles, and drove the bonds from 10 other starts, and found 26 paths, repeats included. 4 of the lowest paths were then tried in DFT. The record gives one that runs downhill from the gas if there is one, and otherwise the lowest, preferring those without side reactions. Each saddle has a negative curvature in DFT, and was followed down on both sides. A lower path, or another reaction altogether, may exist. Any barrier between the gas and the path's start wasn't searched for in DFT. Beside those counts, a second search from 38 new starts, with another learned potential, offered DFT two further paths. The path that is given came from it. The lowest product was also sought by a second search, from new starts.", "clusters": "A value “on a cluster” is the slab's in HSE06-D3(BJ), plus the named method's less HSE06-D3(BJ)'s on H11ClGe4, which is cut from each structure around the reacting atoms, with H on its 8 cut bonds. A gas is its own cluster. Those runs are PySCF's, all-electron and scalar-relativistic (X2C), with density fitting and no counterpoise correction. The functionals are in x2c-TZVPPall with added diffuse functions, and the VV10 and rVV10 terms are evaluated on densities that were converged without them. CCSD(T) is on restricted Hartree–Fock orbitals in x2c-TZVPPall, with a frozen core, and without the empty natural orbitals that MP2 and HSE06 hardly fill. MP2 adds those orbitals and the step to x2c-QZVPPall with diffuse functions, without extrapolating. Whatever the cluster leaves out, such as most of a molecule's binding by dispersion, stays the hybrid's. As a test of the cut, the change from r²SCAN+rVV10 to HSE06-D3(BJ) in the barrier differs by 0.02 eV between cluster and slab, or 1% of that value. In six steps of deposition, ωB97M-V's values on a cluster lay a mean 0.07 eV (6%) from its values on the whole slab in our DFT code, mostly binding more, and 0.19 eV (25%) for one adsorption.", "zero_point_terms": "They are harmonic, from the vibrations of 8 atoms at and around the reacting bonds, with all the others held. DFT's are from central differences of 0.03 Å, which soften the turning of an X–H, so that a free H₂'s or HF's reads up to about 200i cm⁻¹. "}, "known_errors": ["Where 17 saddles from the same search were set against experiments, mostly for small molecules on silicon and metals, r²SCAN+rVV10's energy from the gas was off by 0.38 eV on average (70% of their mean size), and too low in 16. Against seven measured activation energies of eliminations from silanes, halodisilanes and germanes in the gas, r²SCAN+rVV10 with zero-point terms was off by 0.18 eV on average (8%), and missed our mark on the changes between like reactions (0.28 eV off, or about 100% of their mean size). On those molecules ωB97M-V (7%) and CCSD(T) (5%) met our marks. The highest step of one atom's removal didn't predict the measured activation energies of eight whole etches of Si and SiO₂, and missed our mark. Three of those, all by halogens or their atoms, had a stage for which no path to a stable product was found, and the other five were off by 0.8 eV on average (about 80%). These checks, and any counts of repeated searches, are from calculations in our DFT code, another code. The quickest 26 of 28 steps that were searched afresh in both codes had the same sort of outcome, though in one a search found only a part of the path. Their r²SCAN+rVV10 barriers and other energies differed by a mean 0.018 eV (under 2%), and by at most 0.05 eV but for two reaction energies (0.13 and 0.28 eV), whose searches probably found different products. The other 2 weren't compared.", "In a random 44 steps with a whole barrier, a harder search from another seed moved that by a mean 0.04 eV (3%), and lowered no highest saddle by over 0.05 eV, but in two it found only a barrier 0.3 or 0.5 eV (5 or 48%) higher. Of eight with a partial or stray path, it lowered one by 1.05 eV (75% of those barriers' mean). Of 11 with no barrier, it gave a saddle in one. ", "Energies are electronic ones, extrapolated to no smearing, with no zero-point, thermal or entropy terms and no spin–orbit coupling. They hold for this slab and coverage, and the slab's size wasn't varied for this case."], "reacting_bonds": {"mechanism_searched": "The reacting Ge atom gains Cl, and the H atom from which it parts gains H.", "site_and_mechanism": "directly", "bonds_to_form": ["Ge49–Cl81", "H73–H82"], "bonds_to_break": ["Cl81–H82", "Ge49–H73"]}, "outcome": "One saddle was found on the path.", "values": [{"quantity": "barrier", "definition": "The energy of the saddle less that of the path's start.", "eV": {"r²SCAN+rVV10": 1.14, "CCSD(T) on a cluster": 1.45, "HSE06-D3(BJ)": 1.21, "rev-vdW-DF2": 1.01, "RPBE": 1.26, "ωB97M-V on a cluster": 1.3}, "agreement": "The slab's 3 methods with dispersion span 0.20 eV, or 18% of r²SCAN+rVV10's value.", "zero_point_term_to_add_eV": {"r²SCAN+rVV10": -0.04}}, {"quantity": "saddle's energy from the gas", "definition": "The energy of the saddle less that of the reactants apart. It's negative where the saddle lies below the gas's level.", "eV": {"r²SCAN+rVV10": 0.93, "CCSD(T) on a cluster": 1.25, "HSE06-D3(BJ)": 0.96, "rev-vdW-DF2": 0.81, "RPBE": 1.4, "ωB97M-V on a cluster": 1.1}, "agreement": "The slab's 3 methods with dispersion agree on the sign, and span 0.15 eV, or 16% of r²SCAN+rVV10's value. RPBE, without dispersion, has the same sign as r²SCAN+rVV10.", "zero_point_term_to_add_eV": {"r²SCAN+rVV10": -0.01}}, {"quantity": "reverse barrier", "definition": "The energy of the saddle less that of the path's end.", "eV": {"r²SCAN+rVV10": 1.67, "CCSD(T) on a cluster": 1.92, "HSE06-D3(BJ)": 1.69, "rev-vdW-DF2": 1.61, "RPBE": 1.93, "ωB97M-V on a cluster": 1.8}, "agreement": "The slab's 3 methods with dispersion span 0.08 eV, or 5% of r²SCAN+rVV10's value.", "zero_point_term_to_add_eV": {"r²SCAN+rVV10": 0.03}}, {"quantity": "largest rise", "definition": "Each method's own largest rise from one state to a later one, between the reactants and the products, among the states that it calculated. In r²SCAN+rVV10 it's from the path's start to the saddle.", "eV": {"r²SCAN+rVV10": 1.14, "CCSD(T) on a cluster": 1.45, "HSE06-D3(BJ)": 1.21, "rev-vdW-DF2": 1.01, "RPBE": 1.4, "ωB97M-V on a cluster": 1.3}, "agreement": "The slab's 3 methods with dispersion span 0.20 eV, or 18% of r²SCAN+rVV10's value.", "zero_point_term_to_add_eV": {"r²SCAN+rVV10": -0.04}}, {"quantity": "adsorption energy", "definition": "The energy of the path's start less that of the reactants apart. It's negative where the gas binds, before it reacts. Only places near the reacting sites were searched.", "eV": {"r²SCAN+rVV10": -0.2, "CCSD(T) on a cluster": -0.2, "HSE06-D3(BJ)": -0.25, "rev-vdW-DF2": -0.21, "RPBE": 0.14, "ωB97M-V on a cluster": -0.21}, "agreement": "The slab's 3 methods with dispersion agree on the sign, and span 0.05 eV, or 25% of r²SCAN+rVV10's value. RPBE, without dispersion, has the opposite sign to r²SCAN+rVV10.", "zero_point_term_to_add_eV": {"r²SCAN+rVV10": 0.03}}, {"quantity": "reaction energy", "definition": "The energy of the products apart less that of the reactants apart. It's negative where the step releases energy. The surface after was relaxed from this path's end, and may not be in its lowest form.", "eV": {"r²SCAN+rVV10": -0.7, "CCSD(T) on a cluster": -0.61, "HSE06-D3(BJ)": -0.66, "rev-vdW-DF2": -0.74, "RPBE": -0.55, "ωB97M-V on a cluster": -0.64}, "agreement": "The slab's 3 methods with dispersion agree on the sign, and span 0.08 eV, or 11% of r²SCAN+rVV10's value. RPBE, without dispersion, has the same sign as r²SCAN+rVV10.", "zero_point_term_to_add_eV": {"r²SCAN+rVV10": -0.08}}, {"quantity": "reaction energy before anything leaves", "definition": "The energy of the path's end less that of the reactants apart.", "eV": {"r²SCAN+rVV10": -0.74, "CCSD(T) on a cluster": -0.67, "HSE06-D3(BJ)": -0.73, "rev-vdW-DF2": -0.8, "RPBE": -0.54, "ωB97M-V on a cluster": -0.7}, "agreement": "The slab's 3 methods with dispersion agree on the sign, and span 0.07 eV, or 9% of r²SCAN+rVV10's value. RPBE, without dispersion, has the same sign as r²SCAN+rVV10.", "zero_point_term_to_add_eV": {"r²SCAN+rVV10": -0.04}}, {"quantity": "desorption energy of what leaves", "definition": "The energy of the products apart less that of the path's end. It includes the surface's relaxation afterwards, and no barrier to it was searched for.", "eV": {"r²SCAN+rVV10": 0.04, "CCSD(T) on a cluster": 0.06, "HSE06-D3(BJ)": 0.07, "rev-vdW-DF2": 0.06, "RPBE": -0.02, "ωB97M-V on a cluster": 0.06}, "agreement": "The slab's 3 methods with dispersion agree on the sign, and span 0.03 eV.", "zero_point_term_to_add_eV": {"r²SCAN+rVV10": -0.04}}], "rate_constants": {"about": "log₁₀ of rates in s⁻¹ over one saddle at one site, by harmonic transition-state theory. Each takes its method's energies, and r²SCAN+rVV10's quantum vibrations of the atoms that the zero-point terms cover, with those under 50 cm⁻¹ raised to that. The spread is that of the methods with dispersion. It isn't the whole error, since tunnelling, other paths, anharmonic motion and the other atoms' entropy are left out. None is given where a barrier is too low for the theory, or from a molecule that the method binds by under 3kT. They haven't been checked against measurements, and aren't rates of growth or etching.", "tables": [{"of": "From the gas over the saddle. It's for a free site and an ideal gas at 1 Torr, and holds while adsorbed molecules mostly desorb again. None is given where they would mostly fill the site.", "rates": [{"celsius": 25, "log10_per_second": {"r²SCAN+rVV10": -12.1, "CCSD(T) on a cluster": -17.5, "HSE06-D3(BJ)": -12.6, "rev-vdW-DF2": -10.0, "RPBE": -19.9, "ωB97M-V on a cluster": -14.9}, "spread_in_decades": 7.5}, {"celsius": 250, "log10_per_second": {"r²SCAN+rVV10": -5.2, "CCSD(T) on a cluster": -8.3, "HSE06-D3(BJ)": -5.5, "rev-vdW-DF2": -4.0, "RPBE": -9.7, "ωB97M-V on a cluster": -6.8}, "spread_in_decades": 4.3}, {"celsius": 600, "log10_per_second": {"r²SCAN+rVV10": -1.4, "CCSD(T) on a cluster": -3.3, "HSE06-D3(BJ)": -1.6, "rev-vdW-DF2": -0.7, "RPBE": -4.1, "ωB97M-V on a cluster": -2.4}, "spread_in_decades": 2.6}]}, {"of": "From the path's start over the saddle. The molecule can desorb instead, so this doesn't rank gases by how readily they react.", "rates": [{"celsius": 25, "log10_per_second": {"r²SCAN+rVV10": -6.0, "CCSD(T) on a cluster": -11.4, "HSE06-D3(BJ)": -7.4, "rev-vdW-DF2": -4.0, "RPBE": null, "ωB97M-V on a cluster": -8.9}, "spread_in_decades": 7.4}, {"celsius": 250, "log10_per_second": {"r²SCAN+rVV10": 2.0, "CCSD(T) on a cluster": -1.1, "HSE06-D3(BJ)": 1.2, "rev-vdW-DF2": 3.2, "RPBE": null, "ωB97M-V on a cluster": 0.4}, "spread_in_decades": 4.3}]}]}, "notes": ["A separate search over sites and conformers found no product of this equation alone that lies more than 0.05 eV below this path's."], "states": {"about": "All of these are r²SCAN+rVV10's, unless a key names another method. An atom's number is its place in the cell, and a bonded neighbour is any atom within about 1.3 times the sum of the covalent radii, which at a saddle can be a mere contact. Energies count from the surface before the step, with any arriving gas far away. An imaginary wavenumber is from DFT's curvature along a direction that the optimiser's model gave, so its size is roughly a lower limit. Stiff vibrations are the harmonic ones above 1300 cm⁻¹, of the atoms around the reacting bonds alone. A slab's gap and edges are those of the whole thin slab at its k-points, surface states and underside included, so they aren't the material's own. Those points omit Γ, so they can overstate even the slab's gap, and serve only to compare states. Where a molecule has no bound empty level, its LUMO is a state of its box. The dipole is the whole cell's, and is positive where its positive end is on top. Bader's charges are left out where their basins were doubtful, and on a slab with covalent bonds between like atoms, where their signs can mislead. Hirshfeld's are on another scale, and are usually several times smaller. ", "in_order": [{"state": "the surface before the step", "is": "a minimum", "lengths_Å": {"Ge49–H73": 1.54}, "stiff_vibrations_per_cm": [2051, 2076], "bonded_neighbours_Å": {"Ge49": "H73 1.54, Ge42 2.45, Ge41 2.45, Ge52 2.50", "H73": "Ge49 1.54"}, "hirshfeld_charges_e": {"Ge49": 0.06, "H73": -0.06}, "gap_eV": {"r²SCAN+rVV10": 1.38, "HSE06-D3(BJ)": 1.74}, "band_edges_from_the_vacuum_eV": {"r²SCAN+rVV10": {"highest_filled": -4.92, "lowest_empty": -3.54}, "HSE06-D3(BJ)": {"highest_filled": -5.1, "lowest_empty": -3.36}}, "dipole_e_Å": -0.02}, {"state": "the arriving gas", "is": "a molecule of HCl", "lengths_Å": {"Cl81–H82": 1.28}, "stiff_vibrations_per_cm": [2979], "bonded_neighbours_Å": {"Cl81": "H82 1.28", "H82": "Cl81 1.28"}, "hirshfeld_charges_e": {"Cl81": -0.11, "H82": 0.11}, "homo_lumo_gap_eV": {"r²SCAN+rVV10": 7.79, "HSE06-D3(BJ)": 8.3}}, {"state": "the path's start", "is": "a minimum", "energy_eV": -0.2, "lengths_Å": {"Ge49–Cl81": 4.04, "H73–H82": 1.8, "Cl81–H82": 1.29, "Ge49–H73": 1.55}, "stiff_vibrations_per_cm": [1965, 2077, 2751], "bonded_neighbours_Å": {"Ge49": "H73 1.55, Ge42 2.45, Ge41 2.45, Ge52 2.50", "H73": "Ge49 1.55", "Cl81": "H82 1.29", "H82": "Cl81 1.29"}, "hirshfeld_charges_e": {"Ge49": 0.06, "H73": -0.07, "Cl81": -0.06, "H82": 0.08}, "gap_eV": {"r²SCAN+rVV10": 1.38, "HSE06-D3(BJ)": 1.74}, "dipole_e_Å": -0.1}, {"state": "the saddle", "is": "a saddle", "energy_eV": 0.93, "lengths_Å": {"Ge49–Cl81": 2.87, "H73–H82": 0.84, "Cl81–H82": 1.89, "Ge49–H73": 1.92}, "angles_deg": {"H82–Cl81–Ge49": 45, "H73–Ge49–Cl81": 66, "Cl81–H82–H73": 163, "Ge49–H73–H82": 86}, "imaginary_wavenumber_per_cm": 622, "stiff_vibrations_per_cm": [2077, 2860], "bonded_neighbours_Å": {"Ge49": "H73 1.92, Ge42 2.43, Ge41 2.44, Ge52 2.52", "H73": "H82 0.84, Ge49 1.92", "Cl81": "none", "H82": "H73 0.84"}, "hirshfeld_charges_e": {"Ge49": 0.15, "H73": -0.01, "Cl81": -0.27, "H82": 0.01}, "gap_eV": {"r²SCAN+rVV10": 1.38, "HSE06-D3(BJ)": 1.74}, "dipole_e_Å": -0.17}, {"state": "the path's end", "is": "a minimum", "energy_eV": -0.74, "lengths_Å": {"Ge49–Cl81": 2.2, "H73–H82": 0.75, "Cl81–H82": 3.03, "Ge49–H73": 4.55}, "stiff_vibrations_per_cm": [2090, 4352], "bonded_neighbours_Å": {"Ge49": "Cl81 2.20, Ge41 2.45, Ge42 2.45, Ge52 2.51", "H73": "H82 0.75", "Cl81": "Ge49 2.20", "H82": "H73 0.75"}, "hirshfeld_charges_e": {"Ge49": 0.11, "H73": -0.01, "Cl81": -0.16, "H82": -0.02}, "gap_eV": {"r²SCAN+rVV10": 1.39, "HSE06-D3(BJ)": 1.75}, "dipole_e_Å": -0.24}, {"state": "the surface after the step", "is": "a minimum", "lengths_Å": {"Ge49–Cl81": 2.19}, "stiff_vibrations_per_cm": [2090], "bonded_neighbours_Å": {"Ge49": "Cl81 2.19, Ge42 2.45, Ge41 2.45, Ge52 2.51", "Cl81": "Ge49 2.19"}, "hirshfeld_charges_e": {"Ge49": 0.1, "Cl81": -0.17}, "gap_eV": {"r²SCAN+rVV10": 1.39, "HSE06-D3(BJ)": 1.75}, "band_edges_from_the_vacuum_eV": {"r²SCAN+rVV10": {"highest_filled": -5.22, "lowest_empty": -3.83}, "HSE06-D3(BJ)": {"highest_filled": -5.42, "lowest_empty": -3.67}}, "dipole_e_Å": -0.24}, {"state": "the leaving gas", "is": "a molecule of H₂", "lengths_Å": {"H73–H82": 0.74}, "stiff_vibrations_per_cm": [4373], "bonded_neighbours_Å": {"H73": "H82 0.74", "H82": "H73 0.74"}, "hirshfeld_charges_e": {"H73": 0.0, "H82": 0.0}, "homo_lumo_gap_eV": {"r²SCAN+rVV10": 10.86, "HSE06-D3(BJ)": 11.46}}]}, "structures": {"about": "Positions in Å of the reacting groups and the atoms that hold them, with the vacuum along +z. The minima and saddles are r²SCAN+rVV10's. The slab is periodic in its plane, so two bonded atoms may be printed a cell apart.", "the path's start": "Ge41 4.31 4.15 14.03; Ge42 7.16 7.00 14.01; Ge49 6.20 5.12 15.25; Ge52 7.97 3.35 15.28; H73 5.85 5.50 16.72; Cl81 2.85 5.66 17.44; H82 4.10 5.58 17.16", "the saddle": "Ge41 4.28 4.13 14.00; Ge42 7.19 7.04 13.99; Ge49 6.25 5.07 15.07; Ge52 8.03 3.29 15.24; H73 6.30 5.13 16.99; Cl81 4.39 6.91 16.25; H82 5.69 5.71 16.92", "the path's end": "Ge41 4.30 4.15 14.01; Ge42 7.17 7.02 14.02; Ge49 6.20 5.11 15.21; Ge52 7.97 3.34 15.29; H73 9.12 5.86 18.62; Cl81 5.61 5.66 17.26; H82 8.39 5.89 18.44"}, "run_times": ["search for the step's paths with the learned potential PET-MAD and D3(BJ) (82 atoms): 769 s on 16 vCPUs (AMD EPYC).", "starts for a second search with the learned potential PET-MAD and D3(BJ) (82 atoms): 258 s on 8 vCPUs (AMD EPYC).", "searches for saddles and their ends with a learned potential, and not DFT (82 atoms): 40 s on one shared H100.", "single points on a second search's paths with the learned potential PET-MAD and D3(BJ) (82 atoms): 42 s on 4 vCPUs (AMD EPYC).", "search for the lowest product with the learned potential PET-MAD and D3(BJ) (82 atoms): 136 s on 16 vCPUs (AMD EPYC).", "first guesses at the step's saddles with the learned potential PET-MAD and D3(BJ) (82 atoms): 227 s on 16 vCPUs (AMD EPYC).", "relaxations with a learned potential, and not DFT (80 atoms): 11 s on one shared H100.", "checks of the proposed structures with the learned potential PET-MAD and D3(BJ) (82 atoms): 33 s on 8 vCPUs (AMD EPYC).", "single points of a molecule or a capped cluster in HSE06-D3(BJ), ωB97M-V, r²SCAN+rVV10, in a triple-zeta basis, in PySCF, 7 runs (2 to 16 atoms): 5 to 149 s each on 8 vCPUs (AMD EPYC, Intel Xeon).", "CCSD(T) of a molecule or a capped cluster in a triple-zeta basis, with MP2 in a quadruple-zeta one, in PySCF, 5 runs (14 to 16 atoms): 381 to 728 s each on 16 vCPUs (AMD EPYC, Intel Xeon).", "CCSD(T) of a molecule or a capped cluster in a triple-zeta basis, with MP2 in a quadruple-zeta one, in PySCF, 2 runs (2 atoms): 6 to 8 s each on 8 vCPUs (AMD EPYC, Intel Xeon)."]}